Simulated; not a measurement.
{"formula": "KTiIO6", "space_group": "P312", "property": "band gap", "method": {"name": "HSE06, without phonons or spin–orbit coupling, but for the values that name the coupling", "program": "dft", "known_error": "In our tests on 25 oxides of early transition metals to which it gave 2 to 4 eV, HSE06 missed the measured gap, mostly an edge of absorption, by 0.4 eV on average, and was usually too wide."}, "notes": ["The change that spin–orbit coupling makes to the gap is from HSE06 made self-consistent with it."], "structure": {"cell": {"a": 5.17, "c": 5.934}, "sites": [["K", "1a", 0, 0, 0], ["Ti", "1d", "1/3", "2/3", 0.5], ["I", "1f", "2/3", "1/3", 0.5], ["O", "6l", 0.3924, 0.0124, 0.6803]], "relaxed_in": "r²SCAN", "starting_structure": "a calculated one, made by putting other elements into a structure from the Materials Project or the Crystallography Open Database and relaxing it with the learned potential PET-OMat"}, "values": {"band_gap_eV": 3.77, "gap_type": "indirect", "valence_top_at": "M", "conduction_bottom_at": "Γ", "least_direct_gap_eV": 3.98, "least_direct_gap_at": "Γ", "band_gap_with_spin_orbit_eV": 3.78, "least_direct_gap_with_spin_orbit_eV": 3.99}, "ground_state": {"method": "r²SCAN", "program": "dft", "energy_above_hull_meV_per_atom": 12, "band_gap_eV": 2.57, "band_gap_with_spin_orbit_eV": 2.58, "magnetic_order": "none"}, "run_times": {"this_property": ["HSE06 single point with band energies (9 atoms, 81 k-points, bands at 3 k-points): 11 s on 16 vCPUs (AMD EPYC).", "HSE06 single point (9 atoms, 48 k-points): 4 s on 16 vCPUs (AMD EPYC).", "HSE06+SOC single point (9 atoms, 48 k-points): 22 s on 16 vCPUs (AMD EPYC).", "Together these used 9.9 vCPU-minutes."]}}